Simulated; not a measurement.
{"formula": "Cs2MnSiSe4", "space_group": "Fddd", "property": "magnetic ground state among collinear orders", "method": {"name": "r²SCAN+rVV10", "program": "dft", "known_error": "On insulators without a U in our tests, it told rightly whether a magnet has a net moment or is an antiferromagnet in 124 of 135, missed measured ordered moments by 0.4 μB on average, and gave an order to 9 of 22 that really have none. Its competing phases and elements may have used any of our builds. Put on one zero, their energies agreed within 0.13 meV per atom in nine of ten, but about one magnetic run in fifty ended in another state."}, "notes": ["The moments are spins alone, and a site's is that within a sphere whose radius is about 0.4 of its atom's shortest bond.", "Without a U, the gap in r²SCAN+rVV10 of a compound with moments on an open d shell can be several times too narrow."], "caution": "Some of these results are doubtful; see the notes after them.", "structure": {"origin_choice": 2, "cell": {"a": 6.105, "b": 13.837, "c": 25.278}, "sites": [["Cs", "16g", 0.125, 0.125, 0.3025], ["Mn", "8a", 0.125, 0.125, 0.125], ["Si", "8b", 0.125, 0.125, 0.625], ["Se", "32h", 0.0957, 0.2808, 0.8232]], "relaxed_in": "r²SCAN+rVV10", "starting_structure": "a calculated one from the Alexandria database"}, "values": {"magnetic_order": "antiferromagnetic", "kind_of_order_is_decided_in_this_method": true, "net_moment_μB_per_formula_unit": 0.0, "site_moments_μB": {"Mn": [4.21, -4.21]}, "list_of_orders": [{"order": "the ground state's order (spins opposed in all of the Mn–Mn pairs at 6.11 Å and 1/4 at 7.36 Å)", "energy_meV_per_magnetic_atom": -10.8}, {"order": "spins opposed in all of the Mn–Mn pairs at 6.11 Å and 3/4 at 7.36 Å", "energy_meV_per_magnetic_atom": -9.7}, {"order": "spins opposed in none of the Mn–Mn pairs at 6.11 Å and all at 7.36 Å", "energy_meV_per_magnetic_atom": -2.5}, {"order": "spins opposed in none of the Mn–Mn pairs at 6.11 Å and half at 7.36 Å", "energy_meV_per_magnetic_atom": -2.1}, {"order": "parallel spins", "energy_meV_per_magnetic_atom": 0}]}, "ground_state": {"method": "r²SCAN+rVV10", "program": "dft", "energy_above_hull_meV_per_atom": 14}, "notes_on_the_results": {"notes": ["By their coarse meshes of k-points, the list's energies can be several meV off.", "Spins are opposed in all of the Mn–Mn pairs at 6.11 Å and in 1/4 at 7.36 Å. The spins form (111) layers 1.4 to 4.1 Å apart, two up and two down. With its spins parallel, the net moment is 5.00 μB per formula unit, which counts the spin outside the spheres too.", "This is the lowest state found from five collinear starts. The list's distances and energies, per Mn, are from rougher runs with fewer k-points, on the structure relaxed from parallel spins. With the full k-points, and relaxed only where that promised a gain, this state lies 10.8 meV per Mn below parallel spins. Relaxing this order promised next to no gain, so its structure is the one to which the parallel start relaxed."]}}